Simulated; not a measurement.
{"formula": "Ba4AgAuO6", "space_group": "Cmcm", "property": "surface energy and band edges", "of": {"face": "(2 0 1)", "terminations": ["O, with Ba at 0.16 Å, O at 1.50 Å, Ba at 1.59 Å, Ag at 1.83 Å and O at 2.64 Å beneath it as cut", "O, with Ba at 0.08 Å, O at 1.14 Å, O at 1.36 Å, Ba at 1.53 Å, Au at 1.76 Å and O at 2.39 Å beneath it as cut"]}, "method": {"name": "r²SCAN on a slab", "program": "dft"}, "notes": ["The cut isn't flat, but goes round some atoms.", "The cut breaks 18.2 Ba–O (2.58 to 2.92 Å) and 1.3 Ag–O (2.48 Å) bonds per nm², for the two new faces together.", "The slab's two sides differ, so its energy and stress are their means, and any pair of numbers is in the order of the terminations.", "The slab is bare and stoichiometric. A learned potential (PET-OMat) chose its cut.", "The values leave out spin–orbit coupling.", "The remaining notes are on the crystal's structure and ground state.", "r²SCAN puts Cu's and Ag's filled d levels too high, so such a compound's gap is typically 0.8 to 1.5 eV too narrow, and can close."], "caution": "Some of these results are doubtful; see the notes after them.", "values": {"mean_surface_energy_J_per_m2": null, "ionisation_energy_eV": null, "electron_affinity_eV": null}, "structure": {"cell": {"a": 13.258, "b": 5.807, "c": 11.431}, "sites": [["Ag", "4c", 0, 0.4052, 0.25], ["Ba", "8e", 0.3536, 0, 0], ["Ba", "8g", 0.1457, 0.9338, 0.25], ["Au", "4a", 0, 0, 0], ["O", "8e", 0.1538, 0, 0], ["O", "8f", 0, 0.27, 0.6089], ["O", "8g", 0.1598, 0.4022, 0.25]], "relaxed_in": "r²SCAN", "starting_structure": "a measured one from the Crystallography Open Database", "slab": {"atoms": 72, "thickness_A": 17.2, "surface_cell": {"a": 5.81, "b": 13.53, "gamma": 77.6}}}, "ground_state": {"method": "r²SCAN", "program": "dft", "energy_above_hull_meV_per_atom": 0, "magnetic_order": "none"}, "notes_on_the_results": {"notes": ["As cut, the slab has an electric field inside, from a polar cut or from charge that passes between its sides, and it wasn't relaxed. Another termination of this face needn't have one. Such a field tilts a slab's levels, and makes its energy depend on its thickness. So its figures are unreliable, and none is given as a value."], "on_the_method": {"known_error": "None applies, since it gives no value."}}, "run_times": {"this_property": ["The learned potential PET-OMat, first guess at the structure, which DFT may not use (24 atoms): 7 s on 4 vCPUs (Intel Xeon).", "The learned potential PET-OMat, screening and relaxations of candidate slabs, 5 runs: from 84 s (at most 128 atoms, 1 face) to 8.7 min (at most 128 atoms, 15 faces) on 16 vCPUs (AMD EPYC), summing to 21 min.", "r²SCAN relaxation in a fixed cell, 2 runs (48 atoms, 6 k-points, cell with vacuum, 5 steps): 1.8 to 2.8 min each on 4 vCPUs (Intel Xeon).", "r²SCAN relaxation in a fixed cell, 2 runs (72 atoms, 6 k-points, cell with vacuum): 60 s (6 steps) and 61 s (5 steps) on 16 vCPUs (Intel Xeon).", "r²SCAN single point, 8 runs: from 28 s (24 atoms, 32 k-points) to 3.7 min (24 atoms, 600 k-points) on 4 vCPUs, summing to 11 min.", "r²SCAN single point, 8 runs: from 29 s (48 atoms, 4 k-points, cell with vacuum) to 9.7 min (72 atoms, 40 k-points, cell with vacuum) on 16 vCPUs (Intel Xeon), summing to 21 min.", "r²SCAN single point with band energies, 2 runs (72 atoms, cell with vacuum): 71 s (8 k-points, bands at 18 k-points) and 92 s (6 k-points, bands at 14 k-points) on 16 vCPUs (Intel Xeon).", "r²SCAN single point with band energies, 2 runs (24 atoms, 24 k-points, bands at 1 k-point): 32 to 33 s each on 4 vCPUs (Intel Xeon).", "HSE06 single point with band energies (24 atoms, 24 k-points, bands at 5 k-points): 44 s on 16 vCPUs (AMD EPYC).", "HSE06 single point, 2 runs (48 atoms, cell with vacuum): 72 s (4 k-points) and 1.8 min (6 k-points) on 16 vCPUs.", "Together these used 14 vCPU-hours.", "These runs were for 4 cuts of its faces together."]}}